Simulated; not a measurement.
{"material": "amorphous Ge₂₄Se₇₆", "family": "chalcogenide glasses", "design": {"Ge": 24, "As": 0, "Sb": 0, "Si": 0, "Ga": 0, "chalcogens": {"Se": 100}}, "nominal_atomic_percent": {"Ge": 24, "Se": 76.0}, "method": "A learned potential (a NEP fitted to r²SCAN-D3) cooled 16 melts of about 400 atoms from 1400 K at 0.5 K/ps in LAMMPS. The melts were cooled under 0.1 GPa, which was then released. The densities and neighbours are the potential's, at 300 K, over the 16 that stayed amorphous. The mean coordination counts an atom's neighbours, which lie within 1.18 times the sum of the covalent radii. The neighbours are counted in the same way. The rest are means over small cells, which the potential quenched faster. r²SCAN-D3 in the DFT code relaxed the atoms without spin, in a cell whose volume the potential had set, and HSE06 was run on the result. A gap lies between a cell's highest filled and lowest empty levels at Γ. The gap without tail states leaves about four orbitals per hundred atoms out of each band. The formation energy is from the elements' crystals, with no correction. The quench is many orders of magnitude faster than any real melt's, and the glass has no hydrogen or pores, so a deposited film may be denser or lighter. This composition may crystallise or unmix when it is really melted. In tests r²SCAN-D3 lowered the potential's resting cells by 20 to 75 meV/atom, so the potential's structures are approximate.", "check_against_measurements": {"summary": "This method's density was compared with 44 bulk chalcogenide glasses. It was 5% low on average and 12% low at worst, and a change between any two was off by 4.4% (root mean square). Between like glasses of one series it did no better than keeping the volume of an atom constant. The error follows the composition, for a reason that is unchecked. Ge–As–Se glasses with at most 25% Ge and at least 60% Se were 6 to 10% too light and GeS₂ 12%, while selenides with 33 to 40% Ge were within 2%, glasses with Ga within about 3%, and tellurides 0 to 5% too light. The number density is the same quantity over the known mean mass, so it has the same errors. No deposited film was compared, and nor was any gap, formation energy or coordination number.", "properties": {"density": {"bar": "met", "least_change_taken_as_resolved": "13%"}, "number density": {"bar": "met", "least_change_taken_as_resolved": "13%"}}}, "density_g_per_cm3": {"mean": 3.91, "standard_error": 0.019}, "atoms_per_nm3": {"mean": 30.406, "standard_error": 0.148}, "mean_coordination": {"mean": 2.485, "standard_error": 0.001}, "formation_energy_ev_per_atom": {"mean": -0.128, "standard_error": 0.003}, "r2scan_gap_ev": {"mean": 1.24, "standard_error": 0.109}, "r2scan_gap_without_tail_states_ev": {"mean": 1.828, "standard_error": 0.042}, "hse06_gap_ev": {"mean": 1.812, "standard_error": 0.129}, "hse06_gap_without_tail_states_ev": {"mean": 2.441, "standard_error": 0.048}, "each_glass_density_g_per_cm3": [4.004, 3.824, 3.94, 3.869, 3.97, 3.947, 3.893, 3.947, 3.9, 3.951, 3.975, 3.868, 3.705, 4.01, 3.863, 3.902], "neighbours": {"Ge": {"Ge": {"number": 0.003, "distance_angstrom": 2.64}, "Se": {"number": 3.997, "distance_angstrom": 2.389}}, "Se": {"Ge": {"number": 1.262, "distance_angstrom": 2.389}, "Se": {"number": 0.745, "distance_angstrom": 2.367}}}, "small_cells": {"asked": 6, "relaxed": 6, "with_hse06": 6, "whose_relaxation_ended_early": 0, "with_crystalline_order": 0}, "run_times": ["a learned potential's quench at 0.5 K/ps in LAMMPS, 4 melts to a run, 4 runs (400 atoms): 5,751 to 5,779 s each on 4 vCPUs (AMD EPYC).", "a learned potential's quench of 6 small cells in LAMMPS (79 atoms): 156 s on 4 vCPUs (Intel Xeon).", "r²SCAN-D3 relaxation, 6 runs (79 to 80 atoms): 109 to 362 s each on 16 vCPUs (AMD EPYC, Intel Xeon).", "r²SCAN-D3 single point, 6 runs (79 to 80 atoms): 12 to 24 s each on 16 vCPUs (AMD EPYC, Intel Xeon).", "HSE06 single point, 6 runs (79 to 80 atoms): 32 to 70 s each on 16 vCPUs (AMD EPYC, Intel Xeon)."]}